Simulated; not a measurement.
{"formula": "CoPaTe2", "space_group": "R3m", "property": "effective masses", "method": {"name": "r²SCAN+rVV10 without spin–orbit coupling or phonons, as the bare bands' conductivity masses, averaged over each edge's carriers at 300 K", "program": "The DFT code and BoltzTraP2 26.3.1"}, "notes": ["A carrier's mass is the harmonic mean over directions.", "The distance to the next band is the least at one k-point, among the states within 0.1 eV of the edge.", "A density-of-states mass is that of one band with both spins which would hold as many carriers.", "The moments are held in their order, which a real crystal may have lost at 300 K. Another order, even of nearly the same energy, can halve or double a heavy mass.", "In reality an actinide's 5f bands are much changed by spin–orbit coupling and by correlation, which are left out, so the figures for any edge that is made of them are only a rough guide.", "Coordinates of k are in the reciprocal axes of the conventional cell.", "The remaining notes are on the crystal's structure and ground state.", "Few compounds of Pa have been made, so a missing competing phase is likelier than usual.", "A partly filled 5f shell has several states in r²SCAN, and a calculation can end in one that is up to 0.1 eV per atom above the lowest, with another gap and another ranking of the magnetic orders.", "r²SCAN's large moments can open a gap in a chalcogenide or pnictide of Fe, Co or Ni that is really a metal, as FeSe is, though a real gap may also be over twice as wide.", "r²SCAN+rVV10 can choose the wrong magnetic order, or give one to a crystal that really has none.", "r²SCAN puts the magnetic metals Cr, Fe and Co too low in energy beside many of their compounds, so this crystal's energy above the hull may be too high."], "caution": "Some of these results are doubtful; see the notes after them.", "values": {"electron_mass_mₑ": 3.5, "electron_masses_by_direction_mₑ": {"in the ab plane": 4.3, "along c": 2.5}, "electron_density_of_states_mass_mₑ": 5.7, "effective_density_of_conduction_states_at_300_K_per_cm3": 3.4e+20, "conduction_bottom_at": "near k = (0, 0.29, 1.31)", "distance_to_the_next_conduction_band_of_its_spin_eV": 0.14, "distance_to_the_conduction_bottom_of_the_other_spin_eV": 0.1, "hole_mass_mₑ": 7.8, "hole_masses_by_direction_mₑ": {"in the ab plane": 5.8, "along c": 24}, "hole_density_of_states_mass_mₑ": 8.5, "effective_density_of_valence_states_at_300_K_per_cm3": 6.2e+20, "valence_top_at": "near k = (0.07, 0.07, 1.5)", "distance_to_the_next_valence_band_of_its_spin_eV": 0.51, "distance_to_the_valence_top_of_the_other_spin_eV": 0.19}, "structure": {"cell": {"a": 4.339, "c": 20.913}, "sites": [["Co", "3a", 0, 0, 0], ["Pa", "3a", 0, 0, 0.3749], ["Te", "3a", 0, 0, 0.1258], ["Te", "3a", 0, 0, 0.6134]], "relaxed_in": "r²SCAN+rVV10", "starting_structure": "a calculated one from the Alexandria database"}, "ground_state": {"method": "r²SCAN+rVV10", "program": "dft", "energy_above_hull_meV_per_atom": 151, "magnetic_order": "ferrimagnetic"}, "notes_on_the_results": {"notes": ["HSE06 puts the conduction bottom at zone-boundary point k = (0, 0.5, 1), so the electrons' masses may differ from these.", "HSE06 puts the valence top at zone-boundary point k = (0.5, 0, 0.5), so the holes' masses may differ from these.", "The real crystal may be a metal, without these band edges.", "The remaining notes are on the crystal's structure and ground state.", "The ground state's moments on protactinium are the spins alone, without the orbital moments that spin–orbit coupling brings. The real moments on protactinium, and their order, may be quite different, or they may vanish."], "on_the_method": {"known_error": "We have no test on magnets or on bands as narrow as its electrons' and holes', whose masses depend strongly on the functional, and whose real carriers often hop as small polarons."}}, "run_times": {"this_property": ["r²SCAN+rVV10 single point with band energies, 2 runs (4 atoms, 392 k-points, spin-polarised): 24 s (bands at 2 k-points) and 35 s (bands at 58 k-points) on 4 vCPUs (Intel Xeon).", "r²SCAN+rVV10 single point with band energies, 4 runs (4 atoms, 392 k-points, spin-polarised): from 13 s to 25 s (both of those: bands at 320 k-points) on 16 vCPUs, summing to 81 s.", "BoltzTraP2, band interpolation and Boltzmann transport (4 atoms, 7 bands, 573 irreducible k-points): 9 s on 4 vCPUs (Intel Xeon).", "Together these used 26 vCPU-minutes."]}}